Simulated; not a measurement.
{"formula": "Sc4Ir3Pd", "space_group": "P4/mmm", "property": "optical response and colour of a metal", "method": {"name": "r²SCAN", "program": "dft", "known_error": "In our tests on 21 metals, its reflectance near 633 nm missed the measured one by 4 percentage points in the median, but by 19 to 28 in copper, TiN and AuAl₂, and in an earlier test by 38 in VN."}, "notes": ["The spectrum is that of independent particles, without local fields or spin–orbit coupling. The free electrons' damping isn't calculated, but taken as 0.1 eV. The transitions between bands are smeared by 0.1 eV, and their lifetimes, which would smooth peaks and dips, are left out.", "A reflectance is a flat surface's at normal incidence, and the colour is that of its mirror reflection in daylight. They and ε are means over polarisations. The film is free-standing and has that mean ε, and the sunlight is AM1.5G. The sphere is far smaller than the wavelength, and a value for a range is a mean over photon energy.", "The lowest plasmon is taken as the first energy at which ε₁ rises through zero with an ε₂ under 2, or under 5 if that zero is sharp. The strongest peak of energy loss can lie far higher. Over 8 eV ε₁ often grazes zero, so the plasmon can be many eV wide, and another zero could have counted. Its energy hasn't been tested against measurement."], "structure": {"cell": {"a": 3.157, "c": 13.561}, "sites": [["Sc", "2g", 0, 0, 0.1222], ["Sc", "2g", 0, 0, 0.3677], ["Ir", "1c", 0.5, 0.5, 0], ["Ir", "2h", 0.5, 0.5, 0.2474], ["Pd", "1d", 0.5, 0.5, 0.5]], "relaxed_in": "r²SCAN", "starting_structure": "a guess, made by putting other elements into another crystal's structure, and relaxing or resizing it with learned potentials"}, "values": {"unscreened_plasma_energy_of_free_electrons_eV": 4.45, "least_unscreened_plasma_energy_over_polarisations_eV": 3.11, "polarisation_of_plasmon_and_onset": "along c", "lowest_plasmon_eV": 11.57, "interband_onset_eV": null, "reflectance_percent": {"450 nm": 34, "550 nm": 51, "633 nm": 63, "650 nm": 64}, "permittivity_at_633_nm": {"ε1": -7.7, "ε2": 12}, "interband_ε2": {"0.5 eV": 85, "0.75 eV": 60, "1 eV": 47, "1.25 eV": 38, "1.5 eV": 23, "2 eV": 11, "3 eV": 8.0, "5 eV": 17}, "plasmonic_quality_−ε1/ε2_at_633_nm": 0.62, "colour_CIELAB": {"L*": 77, "a*": 5, "b*": 19, "C*": 20}, "sunlight_absorbed_by_an_opaque_piece_percent": 39, "daylight_through_a_10_nm_film_percent": 40, "width_of_hyperbolic_range_eV": 0.0, "absorption_of_a_small_sphere_in_water_um2_per_um3": {"400 to 700 nm": 23, "700 to 1350 nm": 4.1}, "mean_interband_ε2_from_800_to_2500_nm": 47}, "ground_state": {"method": "r²SCAN", "program": "dft", "energy_above_hull_meV_per_atom": 5, "magnetic_order": "none"}, "notes_on_the_results": {"notes": ["The free electrons' plasma energy is 4.45 eV (3.1 across c and 6.3 along c). The plasmon is given for light polarised along c, where the crystal conducts best. That polarisation's ε₁ first rises through zero at 2.61 eV, but with an ε₂ of 5.0 that is too damped to count as a plasmon. The lowest zero that is sharp, or has little loss, is the plasmon at 11.57 eV.", "Up to 8 eV, the mean ε₂ of the transitions between bands has local peaks of 92 at 0.4 eV and 19 at 4.7 eV. For light polarised along c, the ε₂ of the transitions between bands is already over 1 at 0.3 eV, the lowest energy that is looked at, so no onset is given. A clear window, in which it stays under 1 just above the plasmon, is looked for only where the plasmon lies under 5 eV.", "At 633 nm, by axis, ε is −6.6 + 14i across c and −10 + 8.2i along c. Depending on the polarisation, it reflects 59% across c and 70% along c, a contrast of 11 points.", "Between 0.5 and 5 eV, a small sphere of it in water absorbs with its most prominent peak at 2.35 eV, where its cross-section for each volume is 30 μm² per μm³ and ε is −2.8 + 5.2i for the polarisation that absorbs most. The sphere's plasmon needs ε₁ near −3.5 and a small ε₂.", "From 0.3 eV, the lowest energy that is looked at, to 0.48 eV, ε₁ is negative for one polarisation and positive for another, and that is the widest of several such stretches. But to count as hyperbolic it has to be larger in size than ε₂ in both, and no such range is 0.05 eV wide. Within that stretch it comes nearest at 0.36 eV, where ε is 30 + 117i across c and −242 + 127i along c."]}, "run_times": {"this_property": ["r²SCAN single point with independent-particle optics (8 atoms, 484 k-points, 242-point k-mesh for the optics, 138 bands, k·p interpolation between the k-points): 1.7 min on 4 vCPUs (AMD EPYC)."]}}